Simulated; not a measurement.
{"formula": "TiNbRhIr", "space_group": "I-4m2", "property": "orbital make-up of the electronic states", "method": {"name": "r²SCAN, with Löwdin's projections of the states", "program": "our DFT code", "known_error": "In our tests on 61 crystals, our DFT code and VASP agreed within 0.05 eV on a centre and 1 point on a share nine times in ten, but another choice of orbitals often changes a share by 10 to 60% of itself, and typically moves a centre by 0.1 eV, or by 0.3 for an early metal's d and 0.7 for a metal's p."}, "notes": ["Our DFT code projects the states on free atoms' orbitals, made orthogonal by Löwdin's method, and our own script averages over energy, so counts and shares are approximate.", "A shell's centre is the mean energy of the middle 80% of its filled states, over all its element's atoms, and its marks are the means around their 10% and 90% points. Its count includes its share of the bonds, so a formally empty shell has one too.", "Energies are from the Fermi level, and states are counted down to −12 eV, or −17 for Ti 3d and Nb 4d. A shell may have gaps between its marks, so its centre is a mean and needn't be a level. Weight in a distant band can pull a mark far out, and the centre too.", "Densities of states are of both spins, and are converged to about 5%, except beside narrow peaks and in dips. Those at the Fermi level are averaged over about 0.1 eV, so beside a steep edge they take in its tail.", "The rest of the states lies in shells that aren't named, such as most elements' outer s, or in no orbital, as between the atoms. Most metals' empty p shells aren't projected on, so their neighbours' counts and shares take in part of that weight.", "These states are calculated without spin–orbit coupling, which would split Ir 5d."], "caution": "The crystal's structure or ground state is in some doubt; see the notes after the results.", "structure": {"cell": {"a": 4.094, "c": 7.33}, "sites": [["Ti", "2a", 0, 0, 0], ["Nb", "2b", 0, 0, 0.5], ["Rh", "2c", 0, 0.5, 0.25], ["Ir", "2d", 0, 0.5, 0.75]], "relaxed_in": "r²SCAN", "starting_structure": "a calculated one from the Alexandria database"}, "values": {"filled_shells": {"Ti 3d": {"electrons_per_atom": 2.8, "centre_eV": -2.26, "lower_mark_eV": -4.9, "upper_mark_eV": -0.2}, "Nb 4d": {"electrons_per_atom": 4.2, "centre_eV": -2.91, "lower_mark_eV": -5.2, "upper_mark_eV": -0.4}, "Rh 4d": {"electrons_per_atom": 8.3, "centre_eV": -3.12, "lower_mark_eV": -5.0, "upper_mark_eV": -1.3}, "Ir 5d": {"electrons_per_atom": 7.9, "centre_eV": -3.46, "lower_mark_eV": -5.0, "upper_mark_eV": -1.5}}, "states_at_the_fermi_level_per_eV_per_atom": 0.91, "mean_states_per_eV_per_atom_in_ranges_from_the_fermi_level": {"−1.5 to 0 eV": 0.78, "−0.3 to 0 eV": 0.99, "0 to 0.3 eV": 0.9, "0 to 1.5 eV": 0.89}, "shares_at_the_fermi_level_percent": {"Ti 3d": 36, "Nb 4d": 28, "Rh 4d": 15, "Ir 5d": 9, "the rest": 11}, "states_at_the_fermi_level_per_eV_per_atom_of_its_element": {"Ti 3d": 1.31, "Nb 4d": 1.01, "Rh 4d": 0.56, "Ir 5d": 0.34}}, "ground_state": {"method": "r²SCAN", "program": "our DFT code", "energy_above_hull_meV_per_atom": 93, "magnetic_order": "antiferromagnetic", "kind_of_order_is_decided_in_this_method": false}, "notes_on_the_results": {"notes": ["Within 1.5 eV of the Fermi level the density of states, per eV and atom and averaged over about 0.1 eV, is highest (1.50) at the upper end of that range. Within 1.5 eV of the Fermi level it is lowest (0.60) at −0.75 eV.", "The remaining notes are on the crystal's structure and ground state.", "The magnetic order is undecided, since the lowest states are too close to rank with confidence. DFT often gives a metal weak moments that the real one lacks, so this one's may not be real."]}, "run_times": {"this_property": ["Our DFT code, r²SCAN single point with density of states, 2 runs (8 atoms, 2,304-point k-mesh for the density of states, spin-polarised): 44 s (405 k-points) and 55 s (1,352 k-points) on 16 vCPUs."]}}